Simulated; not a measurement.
{"series": "Exchange of X in Ta(NtBu)X3 with H2O, in the gas", "what_changes": "the ligand X", "about": "These values are gathered from the members' own records, and the series may have further members that aren't given here. A pair of members is compared in the methods that have both. The methods disagree on it if two put it in opposite orders, each by more than any stated margin, and it's otherwise too close to tell if one is within that margin. Signs are counted likewise. A percentage is null where the mean size is within the margin. Agreement between methods doesn't show that they're right.", "quantities": [{"quantity": "the reaction's enthalpy at 298 K, in kJ/mol", "methods_and_checks": ["Single points, in Gaussian bases, on PBE0-D3(BJ) structures, with shared vibrational and spin–orbit terms. CCSD(T) is in a triple-zeta basis, with MP2's correction to quadruple zeta. A member may never have been made. The check that follows covers only the members that are marked as within it. On 30 measured exchange enthalpies (nearly all the mean, per ligand, of replacing all of a centre's halides, methyls or hydrides with HF or water), ωB97M-V is off by a mean of 5 kJ/mol (11%), and passes the marks that were set beforehand."], "members": [{"member": "Ta(NtBu)(NMe2)3 (X = NMe2, dimethylamido)", "ωB97M-V": -47.9, "PBE0-D3(BJ)": -44.0, "r²SCAN-D4": -49.1, "ωB97M(2)": -43.1, "CCSD(T)": -43.0}, {"member": "Ta(NtBu)(NEtMe)3 (X = NEtMe, ethylmethylamido)", "ωB97M-V": -49.6, "PBE0-D3(BJ)": -46.5, "r²SCAN-D4": -52.6, "ωB97M(2)": -44.7}, {"member": "Ta(NtBu)(NEt2)3 (X = NEt2, diethylamido)", "ωB97M-V": -50.4, "PBE0-D3(BJ)": -47.3, "r²SCAN-D4": -55.3, "ωB97M(2)": -45.7}], "agreement": {"margin": 4.0, "all methods": {"on_each_member's_sign": {"agree": 3, "disagree": 0}, "on_each_pair's_order": {"agree": 0, "disagree": 0, "too_close_to_tell": 3}}, "PBE0-D3(BJ) against ωB97M-V": {"on_each_member's_sign": {"agree": 3, "disagree": 0}, "on_each_pair's_order": {"agree": 0, "disagree": 0, "too_close_to_tell": 3}, "mean_difference": 3.37, "mean_absolute_difference_as_percent_of_the_mean_size": 6.8, "mean_absolute_difference_in_changes_between_members_as_percent_of_their_mean_size": null}, "r²SCAN-D4 against ωB97M-V": {"on_each_member's_sign": {"agree": 3, "disagree": 0}, "on_each_pair's_order": {"agree": 0, "disagree": 0, "too_close_to_tell": 3}, "mean_difference": -3.03, "mean_absolute_difference_as_percent_of_the_mean_size": 6.2, "mean_absolute_difference_in_changes_between_members_as_percent_of_their_mean_size": null}, "ωB97M(2) against ωB97M-V": {"on_each_member's_sign": {"agree": 3, "disagree": 0}, "on_each_pair's_order": {"agree": 0, "disagree": 0, "too_close_to_tell": 3}, "mean_difference": 4.8, "mean_absolute_difference_as_percent_of_the_mean_size": 9.7, "mean_absolute_difference_in_changes_between_members_as_percent_of_their_mean_size": null}}}, {"quantity": "the saddle point's enthalpy over the separate reactants at 298 K, in kJ/mol", "methods_and_checks": ["Single points, in Gaussian bases, on PBE0-D3(BJ) structures, with shared vibrational and spin–orbit terms. CCSD(T) is in a triple-zeta basis, with MP2's correction to quadruple zeta. A member may never have been made. The check that follows covers only the members that are marked as within it. A check on 9 measured activation energies (of β-hydride elimination from alkyls of B, Al and Ga, and of the decay of SiH4, Si2H6 and GeH4) missed its marks, as only 5 gave a saddle in PBE0. With ωB97M-V added for such saddles, 9 of the same cases give one, and ωB97M-V is off by a mean of 10 kJ/mol (6.3%), and most on Si2H6, whose saddle lies under its products. Its changes between like molecules are 83% off, and too few are clear for a verdict. Any complex of the two reactants isn't calculated here. Where a Lewis acid meets a base such as NH3 or H2O, the barrier from their complex can be higher by 100 kJ/mol or more."], "members": [{"member": "Ta(NtBu)(NMe2)3 (X = NMe2, dimethylamido)", "note": "The saddle lies below the separate reactants, which first bind to each other.", "ωB97M-V": -8.9, "PBE0-D3(BJ)": -11.8, "r²SCAN-D4": -18.5, "ωB97M(2)": -10.1, "CCSD(T)": -10.1}, {"member": "Ta(NtBu)(NEtMe)3 (X = NEtMe, ethylmethylamido)", "note": "The saddle lies below the separate reactants, which first bind to each other.", "ωB97M-V": -8.6, "PBE0-D3(BJ)": -11.3, "r²SCAN-D4": -18.0, "ωB97M(2)": -8.9}, {"member": "Ta(NtBu)(NEt2)3 (X = NEt2, diethylamido)", "note": "The saddle lies below the separate reactants, which first bind to each other.", "ωB97M-V": -7.6, "PBE0-D3(BJ)": -10.4, "r²SCAN-D4": -17.4, "ωB97M(2)": -7.6}], "agreement": {"margin": 4.0, "all methods": {"on_each_member's_sign": {"agree": 3, "disagree": 0}, "on_each_pair's_order": {"agree": 0, "disagree": 0, "too_close_to_tell": 3}}, "PBE0-D3(BJ) against ωB97M-V": {"on_each_member's_sign": {"agree": 3, "disagree": 0}, "on_each_pair's_order": {"agree": 0, "disagree": 0, "too_close_to_tell": 3}, "mean_difference": -2.8, "mean_absolute_difference_as_percent_of_the_mean_size": 33.5, "mean_absolute_difference_in_changes_between_members_as_percent_of_their_mean_size": null}, "r²SCAN-D4 against ωB97M-V": {"on_each_member's_sign": {"agree": 3, "disagree": 0}, "on_each_pair's_order": {"agree": 0, "disagree": 0, "too_close_to_tell": 3}, "mean_difference": -9.6, "mean_absolute_difference_as_percent_of_the_mean_size": 114.7, "mean_absolute_difference_in_changes_between_members_as_percent_of_their_mean_size": null}, "ωB97M(2) against ωB97M-V": {"on_each_member's_sign": {"agree": 3, "disagree": 0}, "on_each_pair's_order": {"agree": 0, "disagree": 0, "too_close_to_tell": 3}, "mean_difference": -0.5, "mean_absolute_difference_as_percent_of_the_mean_size": 6.0, "mean_absolute_difference_in_changes_between_members_as_percent_of_their_mean_size": null}}}]}